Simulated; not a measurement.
{"formula": "NiScF6", "space_group": "R-3", "property": "electric field gradients and quadrupole couplings", "method": {"name": "r²SCAN+U (U = 2.4 eV on Ni)", "program": "our DFT code", "known_error": "In our tests on 74 crystals, none a known magnet or with a U, 83 quadrupole couplings lay typically 10% from the measured ones, but small ones can be far off, and in four salts with nearly degenerate d orbitals Fe's Mössbauer splittings were mostly 1.6 to 3 times too large."}, "notes": ["The gradients are for atoms at rest. Vzz is the tensor's principal value of largest size. A coupling is the size of eQVzz/h, for the isotope's tabulated quadrupole moment Q (Stone, IAEA, INDC(NDS)-0833, 2021).", "The gradient at Ni is less sure than the known error says. In our repeats of gradients over 0.3 × 10²¹ V/m² that passed our other checks, our DFT code's and VASP's sizes differed by over a quarter at 17 of 48 sites of Ni and 12 of 44 of Ir, against 4% of all others.", "The gradients are those of the magnetic state, whose order, uneven filling of the orbitals or slight distortion can give a site a gradient or an asymmetry that the structure's symmetry forbids. Where it makes a site's atoms differ, the largest is given. An NQR line leaves out the hyperfine field of that order, which would split it.", "The remaining notes are on the crystal's structure and ground state.", "In our tests on five chlorides and bromides, the gap in r²SCAN with a U was up to 1.5 eV too narrow. We have tested no fluoride, whose gap may be several eV too narrow.", "r²SCAN+U can choose the wrong magnetic order, or give one to a crystal that really has none."], "caution": "The crystal's structure or ground state is in some doubt; see the notes after the results.", "values": {"sites": {"Ni": {"Vzz_1e21_V_per_m2": 15.7, "asymmetry": 0.0, "isotope": "61Ni", "quadrupole_coupling_size_MHz": 61.4, "highest_NQR_line_MHz": 30.7}, "Sc": {"Vzz_1e21_V_per_m2": -0.33, "asymmetry": 0.0, "Vzz_axis": "along c", "isotope": "45Sc", "quadrupole_coupling_size_MHz": 1.73, "highest_NQR_line_MHz": 0.371}, "F": {"Vzz_1e21_V_per_m2": 10.8, "asymmetry": 0.08}}}, "structure": {"cell": {"a": 5.159, "c": 13.523}, "sites": [["Ni", "3a", 0, 0, 0], ["Sc", "3b", 0, 0, 0.5], ["F", "18f", 0.06, 0.3454, 0.5861]], "relaxed_in": "r²SCAN+U (U = 2.4 eV on Ni)", "starting_structure": "a calculated one from the Open Quantum Materials Database"}, "ground_state": {"method": "r²SCAN+U", "program": "our DFT code", "energy_above_hull_meV_per_atom": 31, "magnetic_order": "antiferromagnetic"}, "notes_on_the_results": {"notes": ["The remaining notes are on the crystal's structure and ground state.", "The electrons with a U may settle in several states, and this is the lowest that a search found in this cell."]}, "run_times": {"this_property": ["Our DFT code, r²SCAN+U single point with electric field gradients (16 atoms, 196 k-points, spin-polarised): 13 s on 16 vCPUs (AMD EPYC)."]}}